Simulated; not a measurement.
{"formula": "Co3InN", "space_group": "Pm-3m", "property": "orbital make-up of the electronic states", "method": {"name": "r²SCAN, with Löwdin's projections of the states", "program": "our DFT code", "known_error": "In our tests on 61 crystals, our DFT code and VASP agreed within 0.05 eV on a centre and 1 point on a share nine times in ten, but another choice of orbitals often changes a share by 10 to 60% of itself, and typically moves a centre by 0.1 eV, or by 0.3 for an early metal's d and 0.7 for a metal's p."}, "notes": ["Our DFT code projects the states on free atoms' orbitals, made orthogonal by Löwdin's method, and our own script averages over energy, so counts and shares are approximate.", "A shell's centre is the mean energy of the middle 80% of its filled states, over all its element's atoms, and its marks are the means around their 10% and 90% points. Its count includes its share of the bonds, so a formally empty shell has one too.", "What a shell has below the lowest energy that is counted, as in the 2s bands of N, O and F, is left out, so its count can be short.", "Energies are from the Fermi level, and states are counted down to −12 eV, or −17 for In 5s. A shell may have gaps between its marks, so its centre is a mean and needn't be a level. Weight in a distant band can pull a mark far out, and the centre too.", "Densities of states are of both spins, and are converged to about 5%, except beside narrow peaks and in dips. Those at the Fermi level are averaged over about 0.1 eV, so beside a steep edge they take in its tail.", "The rest of the states lies in shells that aren't named, such as most elements' outer s, or in no orbital, as between the atoms. Most metals' empty p shells aren't projected on, so their neighbours' counts and shares take in part of that weight.", "These states are calculated without spin–orbit coupling, which would split In 5p.", "The remaining notes are on the crystal's structure and ground state.", "r²SCAN can give a metal moments that are too large, or that the real one lacks, and can choose the wrong order.", "r²SCAN puts the magnetic metals Cr, Fe and Co too low in energy beside many of their compounds, so this crystal's energy above the hull may be too high."], "values": {"filled_shells": {"Co 3d": {"electrons_per_atom": 7.8, "centre_eV": -2.3, "lower_mark_eV": -5.1, "upper_mark_eV": -0.8}, "In 5s": {"electrons_per_atom": 1.2, "centre_eV": -7.42, "lower_mark_eV": -9.3, "upper_mark_eV": -4.5}, "In 5p": {"electrons_per_atom": 2.4, "centre_eV": -4.15, "lower_mark_eV": -7.8, "upper_mark_eV": -2.2}, "N 2p": {"electrons_per_atom": 4.3, "centre_eV": -7.02, "lower_mark_eV": -8.8, "upper_mark_eV": -3.8}}, "states_at_the_fermi_level_per_eV_per_atom": 0.31, "mean_states_per_eV_per_atom_in_ranges_from_the_fermi_level": {"−1.5 to 0 eV": 1.06, "−0.3 to 0 eV": 0.3, "0 to 0.3 eV": 0.37, "0 to 1.5 eV": 0.6}, "shares_at_the_fermi_level_percent": {"Co 3d": 89, "N 2p": 3, "In 5s": 2, "In 5p": 2, "the rest": 3}, "states_at_the_fermi_level_per_eV_per_atom_of_its_element": {"Co 3d": 0.47, "In 5s": 0.037, "In 5p": 0.034, "N 2p": 0.053}}, "structure": {"cell": {"a": 3.821}, "sites": [["Co", "3c", 0, 0.5, 0.5], ["In", "1a", 0, 0, 0], ["N", "1b", 0.5, 0.5, 0.5]], "relaxed_in": "r²SCAN", "starting_structure": "a calculated one from the Materials Project"}, "ground_state": {"method": "r²SCAN", "program": "our DFT code", "energy_above_hull_meV_per_atom": 41, "magnetic_order": "ferromagnetic"}, "notes_on_the_results": {"notes": ["Within 1.5 eV of the Fermi level the density of states, per eV and atom and averaged over about 0.1 eV, is highest (2.33) at −1.30 eV. It stays above half of that from −1.98 to −1.07 eV. Within 1.5 eV of the Fermi level it is lowest (0.29) at −0.25 eV."]}, "run_times": {"this_property": ["Our DFT code, r²SCAN single point with density of states (5 atoms, 9×9×9 k-mesh, 17×17×17 k-mesh for the density of states, spin-polarised): 13 s on 4 vCPUs (AMD EPYC)."]}}